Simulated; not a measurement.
{"material": "amorphous H₃₁B₂₇C₂₃N₁₉ at 2.721 g/cm³", "nominal_atomic_percent": {"B": 27.0, "C": 23.0, "H": 31.0, "N": 19.0}, "how_its_cells_were_made": "Learned potentials (NEPs) cooled 6 melts of about 128 atoms (starting temperature 4000 K) at 140 to 560 K/ps, at the stated density. Of several coolings of each, the amorphous one of lowest energy was annealed by the learned potential PET-MAD. The amorphous ones were 6 from NEP89. VASP, in r²SCAN+rVV10 without spin, then relaxed each glass's atoms at 0 K. Springs hindered gas molecules from forming while it was hot, and where there is Si they also hinder any O from bonding to C or H. The density is an input. So fast a quench leaves far more dangling bonds than a real film has, and the composition may really crystallise or unmix.", "cell": "Number 1 of 6. One cell's values scatter about the glass's.", "atoms_in_the_cell": {"B": 35, "C": 30, "H": 40, "N": 25}, "structure": {"method": "A learned potential's quench, last relaxed in r²SCAN+rVV10 by our DFT code.", "cubic_cell_side_angstrom": 8.833, "positions_angstrom": {"B": [[4.13, 8.39, 8.03], [3.03, 7.13, 5.94], [7.57, 7.15, 5.37], [1.52, 0.74, 2.39], [6.14, 2.52, 6.32], [7.09, 4.44, 8.82], [3.84, 2.9, 5.59], [7.07, 4.9, 6.31], [3.0, 0.66, 6.24], [1.11, 2.24, 5.15], [1.88, 2.82, 6.95], [0.42, 5.41, 2.92], [4.64, 4.29, 3.37], [5.87, 4.02, 1.88], [2.73, 7.3, 2.59], [0.58, 5.25, 0.02], [8.29, 3.45, 7.32], [6.08, 8.33, 3.07], [2.78, 4.97, 7.61], [3.51, 4.99, 5.4], [5.36, 6.1, 7.64], [8.17, 1.09, 3.86], [7.76, 1.19, 7.86], [4.97, 3.69, 7.87], [7.8, 6.63, 7.86], [5.04, 8.57, 5.43], [5.51, 1.81, 4.1], [2.11, 2.9, 0.66], [6.56, 5.83, 3.74], [6.37, 8.17, 0.45], [7.11, 3.56, 4.19], [2.54, 1.26, 0.6], [1.13, 0.46, 0.33], [5.29, 6.32, 5.99], [4.39, 0.06, 1.62]], "C": [[1.14, 5.66, 5.5], [4.33, 2.88, 4.05], [0.54, 2.9, 6.46], [0.14, 2.84, 2.18], [2.45, 5.72, 6.26], [8.73, 1.38, 0.25], [0.13, 7.32, 0.98], [8.22, 7.42, 3.94], [2.72, 6.1, 3.54], [1.39, 6.17, 4.11], [0.88, 7.57, 3.97], [1.14, 8.54, 5.04], [0.21, 0.79, 5.2], [8.51, 0.31, 6.68], [7.59, 7.19, 0.44], [3.93, 0.34, 3.1], [4.55, 6.65, 0.95], [3.16, 3.27, 1.81], [2.77, 1.2, 3.22], [3.02, 2.63, 3.22], [4.24, 4.19, 1.74], [0.44, 2.78, 0.71], [3.96, 5.31, 0.76], [1.71, 3.23, 3.96], [7.85, 7.75, 6.71], [4.26, 5.03, 8.13], [6.22, 3.17, 8.6], [6.13, 2.64, 1.16], [0.9, 3.92, 2.9], [8.63, 3.98, 8.77]], "H": [[2.79, 7.63, 0.67], [6.16, 1.53, 5.64], [0.64, 0.2, 7.15], [1.92, 0.97, 8.29], [7.89, 8.64, 2.37], [0.43, 6.31, 5.98], [2.35, 1.0, 4.18], [5.31, 6.6, 1.71], [4.55, 1.49, 0.08], [4.64, 5.09, 5.89], [6.82, 7.96, 7.01], [0.99, 7.57, 7.99], [2.07, 4.02, 4.56], [8.13, 1.01, 1.08], [5.57, 4.05, 5.27], [6.72, 0.39, 8.33], [0.65, 1.97, 7.12], [7.01, 2.05, 1.3], [7.11, 6.37, 0.96], [1.71, 4.21, 2.21], [8.24, 4.55, 6.47], [6.21, 8.52, 5.59], [1.66, 6.18, 1.42], [0.18, 7.91, 1.84], [2.89, 5.45, 0.87], [7.96, 3.17, 2.23], [0.16, 6.01, 7.88], [4.74, 1.3, 6.97], [6.88, 2.14, 2.76], [3.58, 8.2, 3.5], [3.11, 3.89, 5.75], [0.71, 4.68, 5.48], [5.31, 1.99, 1.42], [7.62, 6.47, 2.27], [4.79, 6.83, 3.69], [6.48, 4.94, 1.12], [3.11, 7.79, 7.87], [8.22, 3.93, 4.26], [1.75, 5.48, 8.39], [3.42, 3.02, 8.02]], "N": [[5.1, 0.42, 3.99], [0.29, 1.52, 2.76], [1.12, 7.86, 0.11], [2.22, 8.37, 5.82], [2.61, 1.98, 5.94], [5.82, 8.75, 1.65], [1.57, 8.09, 2.81], [6.94, 2.1, 3.78], [7.93, 6.18, 3.19], [5.72, 6.93, 3.32], [6.19, 4.45, 3.3], [3.54, 7.55, 1.41], [4.76, 2.86, 6.75], [0.67, 5.98, 1.37], [2.51, 3.45, 8.05], [4.36, 0.38, 6.72], [3.91, 0.72, 0.3], [6.66, 6.01, 5.31], [5.16, 7.35, 8.57], [4.34, 7.28, 5.48], [3.62, 5.24, 3.97], [7.05, 2.48, 7.52], [6.48, 3.74, 5.56], [7.57, 8.55, 3.33], [6.8, 5.48, 7.71]]}}, "density": {"method": "It's an input.", "g_per_cm3": 2.72}, "pressure": {"method": "The static pressure at that density, in r²SCAN+rVV10 by our DFT code.", "known_error": "It was within 1.5 GPa of VASP's in 19 films. It depends on the quench, and isn't a prediction of a deposited film's stress.", "caution": "Some of these results are doubtful; see the notes after them.", "gpa": 28.6, "notes_on_the_results": {"caution": ["At this density the quenched network is strongly compressed, so the values below aren't those of a film that is free of stress."]}}, "thermal_conductivity": {"method": "Calculated by the harmonic theory of Allen and Feldman, in r²SCAN+rVV10 without spin, by our plane-wave PAW DFT code. That relaxed the cell's atoms again at its volume, to 0.003 eV/Å, and found its force constants by perturbation theory, at 500 eV and the k-point (¼, ¼, ¼). They were interpolated to 4×4×4 wavevectors, with the long-ranged forces of the Born charges. A mode's diffusivity sums its couplings to the others by the heat flux, and we gave that sum's delta function a Gaussian's standard deviation of 2.6 meV, which is four spacings of the lower half of the modes. The modes have Bose–Einstein statistics, and the structure is frozen at every temperature. Anharmonicity, the long free paths of sound waves, any electrons' heat and a film's interfaces are left out.", "known_error": "It failed its check, and can read far too low. For 17 films of silicon nitride, silicon and carbon at room temperature, it gave a median 0.7 of the measured value, and 0.4 to 1.0 for eight in ten. It told them apart no better than one constant does. Hydrogenated silicon came out at a third of the measured value, and a bulk diamond-like carbon at under a tenth. Three carbon films read 0.8 to 1.5 at room temperature, and 0.4 to 0.9 at 100 K.", "cautions": ["Some of these results are doubtful; see the notes after them."], "at_300_k_w_per_m_k": 1.85, "along_x_y_and_z_at_300_k_w_per_m_k": [1.77, 2.02, 1.76], "by_temperature_w_per_m_k": {"100 K": 0.476, "150 K": 0.875, "200 K": 1.25, "250 K": 1.58, "300 K": 1.85, "400 K": 2.25, "500 K": 2.52, "600 K": 2.71}, "notes_on_the_results": {"cautions": ["In this cell, halving or doubling the Gaussian changes the value at 300 K by 15%.", "In this cell, halving or doubling the Gaussian changes the value at 100 K by 42%."]}}, "dielectric_response": {"method": "Perturbation theory in r²SCAN+rVV10 by our DFT code, on a shifted 2×2×2 mesh, with the ions' part from the harmonic modes at Γ. One soft mode can dominate that part in a cell.", "known_error": "These weren't checked against measurements, and defect levels in a quenched cell's gap can inflate them. In 16 cells the electronic constant was a median 7% above that of a method in VASP, and the static one 11%.", "electronic_dielectric_constant": 6.16, "static_dielectric_constant": 9.15, "mean_born_charges_e": {"B": 1.68, "C": -0.38, "H": -0.03, "N": -1.85}}, "run_times": ["r²SCAN+rVV10 relaxation, perturbation theory with a field and Allen–Feldman sums in our DFT code (130 atoms): 536 s on 16 vCPUs (AMD EPYC)."]}